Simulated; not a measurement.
{"material": "amorphous SiO₂/largely crystalline HfO₂ with an oxide layer of 75% Be and 25% Ce", "family": "dipole layers between amorphous silica and largely crystalline hafnia", "design": {"dopant": "Be", "codopant": "Ce", "share": 25}, "added_cations_1e14_per_cm2": {"Be": 5.44, "Ce": 1.81}, "method": "Learned potentials made this structure. NEP89 quenched the two films, and PET-MAD relaxed them, and then, with every mass set to 25 u, melted the middle of the stack at 5000 K, held it at 3200 K for 4.5 ps, cooled it to 1400 K in 9 ps and then to 100 K, and relaxed it. r²SCAN at 500 eV (PAW, Γ point, dipole correction) then relaxed it for up to 12 steps, towards 0.12 eV/Å. Atoms tagged 0 stayed where the potentials put them, and those tagged 2 moved as one body. The undoped stacks' and crystalline oxides' values were calculated beforehand in the DFT code, with the same PAW files. A threshold shift is the vacuum step of a blank, which is the same stack with a layer of HfO₂, less this stack's.", "check_against_measurements": "This method missed its check: for six elements, differences between mean shifts were 0.32 V off, where 0.25 was allowed and predicting no change gives 0.44. That supports a large change's direction, and not its size. The other quantities are unchecked. No measured shift was compared for Be. No measured shift was compared for Ce.", "limits": "There is no silicon channel, gate metal or fixed charge, and the layer was put at the interface by hand. The potentials have no explicit long-range electrostatics. PET-MAD's energies favour large dipoles more than r²SCAN's do, so it probably exaggerates differences between layers. The slab's free faces can set its gap. The melt's height is fixed by an assumed volume for each oxide, which the added thickness mostly repeats.", "note": "This is one small glass. Its step scatters from glass to glass by 0.6 to 1.2 V, depending on the layer, so only the mean of many is a prediction. A state's shares are as the DFT code divides it among the atoms, and another division would give other shares.", "zero_of_the_shifts": "The blank only adds HfO₂ to HfO₂, which should shift nothing, yet its vacuum step lies 0.26 ± 0.05 V from that of the stack with no layer, for an unknown cause. So the zero of these shifts is unsure by about that much, and those from the blank were mostly more negative than the measured ones. This layer's mean shift is negative from the blank and positive from the stack with no layer, so the calculation doesn't show which way it moves a threshold.", "threshold_shift_of_all_cells_V": {"mean": -0.1, "standard_error": 0.067, "cells": 124, "mean_from_the_stack_with_no_layer": 0.153}, "r2SCAN": {"vacuum_step_hafnia_less_silica_eV": -1.66, "slab_gap_eV": 1.732, "highest_filled_state_shares": {"Si": 0.0, "O": 0.92, "Hf": 0.04, "Be": 0.01, "Ce": 0.02}, "lowest_empty_state_shares": {"Si": 0.0, "O": 0.03, "Hf": 0.0, "Be": 0.0, "Ce": 0.97}, "threshold_shift_V": -0.119, "largest_force_left_eV_per_angstrom": 0.08, "dopants": {"Be": {"effective_coordination_number": 3.13, "oxygen_bond_angstrom": 1.583, "share_of_its_oxygens_on_Si": 0.28, "share_of_its_oxygens_on_Hf": 0.67}, "Ce": {"effective_coordination_number": 3.52, "oxygen_bond_angstrom": 2.114, "share_of_its_oxygens_on_Si": 0.57, "share_of_its_oxygens_on_Hf": 0.29}}, "Si_O_Si_bridges": 42, "oxygens_on_one_Si": 12, "O_O_bonds": 0}, "structure_from_the_learned_potentials": {"cell_angstrom": [10.5, 10.5, 28.0], "elements": "Si O O Si O O O O O O O O O O Si O O O O Si O Si O Si O O O Si O O Si O Si Si O O O O O Si O O Si Si Si Si Si O O O O O O Si Si O O O Si Si Si Si O O O O O O Si Si O O O O O Hf O O Hf Hf O O O Hf Hf O Hf O Hf O O Hf O O O O O O O O O O Hf Hf O Hf O Hf Hf Hf O O Hf O O O O O O O O Hf O O O O O O Hf O O Hf O Hf Hf O Hf O Hf Hf Hf O O O Be O O Be Ce O O O O O Be O Be Ce O Be Be O", "tags": "011000001100101101111111010100100110011011101011111001101100001100000110122221121212221222111222221221211121111121112211121121211222111122212122111111111111111111", "positions_angstrom": [[5.218, 5.362, 7.922], [3.138, 6.611, 11.153], [8.11, 3.771, 9.085], [4.324, 3.213, 6.033], [1.137, 1.319, 5.848], [6.629, 0.207, 6.051], [0.399, 10.289, 8.003], [4.559, 6.758, 7.363], [2.596, 4.93, 9.285], [2.273, 8.842, 12.075], [2.836, 3.386, 5.391], [2.194, 7.564, 6.579], [1.23, 8.743, 9.695], [7.838, 1.337, 8.168], [1.662, 3.611, 9.163], [8.981, 6.002, 10.07], [4.456, 1.588, 6.162], [9.281, 8.527, 9.939], [8.467, 7.427, 12.319], [9.457, 0.701, 11.544], [5.124, 5.514, 9.54], [4.367, 9.886, 9.38], [3.18, 0.006, 10.372], [6.576, 9.895, 11.646], [0.028, 6.51, 5.43], [8.161, 10.173, 11.5], [10.154, 7.907, 7.584], [1.942, 7.188, 12.122], [5.563, 3.87, 5.157], [4.366, 4.037, 7.455], [1.816, 9.45, 15.462], [4.326, 9.26, 6.21], [7.028, 4.199, 5.858], [9.317, 4.818, 9.026], [0.432, 7.002, 11.538], [3.38, 8.829, 8.575], [7.637, 2.713, 6.067], [6.247, 8.674, 12.705], [3.205, 1.788, 12.664], [1.472, 2.885, 6.127], [6.546, 6.02, 13.492], [5.604, 9.485, 10.381], [7.207, 7.48, 13.404], [0.607, 7.782, 6.26], [2.727, 3.042, 11.756], [0.201, 0.11, 6.381], [9.413, 7.247, 11.012], [3.936, 4.099, 11.44], [1.55, 3.69, 12.653], [9.476, 1.359, 13.015], [7.432, 8.056, 14.924], [1.792, 2.91, 7.719], [9.182, 0.542, 6.07], [3.73, 5.323, 10.383], [7.868, 2.238, 9.516], [9.522, 5.233, 7.48], [6.548, 2.142, 10.382], [2.139, 2.576, 10.307], [10.381, 8.952, 8.816], [7.81, 1.194, 6.566], [5.103, 0.162, 6.603], [3.623, 8.076, 7.149], [0.17, 4.086, 9.483], [9.186, 1.743, 10.35], [5.194, 0.178, 8.211], [0.514, 9.245, 5.546], [6.644, 5.122, 7.154], [0.252, 3.848, 5.654], [9.777, 5.136, 5.893], [1.767, 9.76, 10.806], [3.359, 1.938, 18.624], [8.309, 4.967, 5.171], [7.325, 4.041, 15.21], [5.424, 8.432, 21.019], [5.425, 5.713, 20.834], [1.927, 6.968, 22.416], [1.926, 5.714, 20.834], [0.141, 4.5, 19.306], [8.916, 5.739, 18.679], [5.422, 1.712, 22.408], [4.905, 0.562, 14.907], [3.672, 0.419, 22.772], [3.744, 9.861, 19.08], [7.173, 9.55, 21.304], [0.174, 4.305, 21.322], [1.921, 3.188, 21.026], [3.736, 8.496, 17.49], [7.17, 2.86, 22.842], [8.92, 1.712, 22.41], [8.923, 3.191, 21.029], [3.567, 5.705, 15.64], [3.568, 3.454, 17.26], [5.337, 2.105, 17.127], [7.173, 8.114, 22.838], [1.917, 0.464, 20.821], [8.928, 5.719, 20.84], [8.92, 0.466, 20.821], [1.926, 8.434, 21.018], [9.062, 4.061, 17.493], [0.171, 2.859, 22.843], [5.422, 0.462, 20.82], [3.81, 7.122, 18.949], [3.673, 4.302, 21.314], [1.828, 0.718, 18.7], [7.368, 1.454, 15.854], [5.489, 5.973, 18.774], [3.675, 8.116, 22.837], [1.894, 5.86, 18.735], [7.139, 3.375, 17.155], [8.23, 2.352, 14.342], [7.177, 7.09, 18.665], [3.711, 4.607, 19.122], [5.424, 6.966, 22.417], [5.366, 7.268, 16.857], [0.159, 1.847, 18.33], [1.913, 0.105, 14.359], [7.17, 0.418, 22.777], [3.677, 5.671, 22.789], [1.93, 7.482, 17.429], [0.09, 6.933, 18.986], [5.437, 4.717, 17.073], [3.674, 9.551, 21.3], [7.081, 4.544, 19.116], [5.949, 0.726, 12.362], [7.174, 5.671, 22.794], [1.652, 4.263, 17.481], [8.924, 8.437, 21.026], [0.204, 9.786, 19.112], [8.884, 0.55, 18.723], [5.424, 3.187, 21.023], [0.182, 5.672, 22.798], [1.92, 1.712, 22.409], [7.377, 1.85, 18.585], [5.525, 0.686, 18.704], [7.302, 8.298, 16.895], [7.143, 9.925, 19.25], [0.175, 9.553, 21.302], [0.169, 0.418, 22.778], [8.926, 6.969, 22.423], [10.498, 8.332, 17.492], [7.173, 4.305, 21.32], [5.663, 9.929, 17.106], [3.671, 2.86, 22.838], [0.178, 8.115, 22.836], [2.881, 6.808, 14.857], [0.422, 8.708, 15.55], [3.16, 8.466, 15.3], [4.924, 5.92, 16.138], [4.014, 10.362, 13.372], [2.736, 2.55, 15.73], [6.957, 3.199, 12.926], [8.824, 9.679, 17.256], [9.938, 2.894, 15.135], [2.122, 10.073, 17.004], [6.81, 4.553, 13.788], [2.093, 6.692, 13.6], [0.123, 3.54, 18.019], [1.261, 2.366, 14.301], [0.48, 0.131, 11.285], [5.861, 0.908, 16.07], [6.364, 2.215, 11.872], [8.998, 7.061, 17.021]]}, "structure_after_r2SCAN": {"cell_angstrom": [10.5, 10.5, 28.0], "elements": "Si O O Si O O O O O O O O O O Si O O O O Si O Si O Si O O O Si O O Si O Si Si O O O O O Si O O Si Si Si Si Si O O O O O O Si Si O O O Si Si Si Si O O O O O O Si Si O O O O O Hf O O Hf Hf O O O Hf Hf O Hf O Hf O O Hf O O O O O O O O O O Hf Hf O Hf O Hf Hf Hf O O Hf O O O O O O O O Hf O O O O O O Hf O O Hf O Hf Hf O Hf O Hf Hf Hf O O O Be O O Be Ce O O O O O Be O Be Ce O Be Be O", "tags": "011000001100101101111111010100100110011011101011111001101100001100000110122221121212221222111222221221211121111121112211121121211222111122212122111111111111111111", "positions_angstrom": [[5.218, 5.362, 7.922], [3.146, 6.628, 11.147], [8.092, 3.772, 9.095], [4.324, 3.213, 6.033], [1.137, 1.319, 5.848], [6.629, 0.207, 6.051], [0.399, 10.289, 8.003], [4.559, 6.758, 7.363], [2.581, 4.944, 9.29], [2.244, 8.833, 12.074], [2.836, 3.386, 5.391], [2.194, 7.564, 6.579], [1.23, 8.736, 9.691], [7.838, 1.337, 8.168], [1.657, 3.618, 9.153], [8.976, 6.003, 10.046], [4.456, 1.588, 6.162], [9.28, 8.533, 9.939], [8.466, 7.404, 12.307], [9.434, 0.69, 11.536], [5.12, 5.515, 9.541], [4.354, 9.892, 9.374], [3.165, -0.003, 10.378], [6.566, 9.88, 11.638], [0.028, 6.51, 5.43], [8.148, 10.152, 11.485], [10.154, 7.907, 7.584], [1.93, 7.176, 12.104], [5.563, 3.87, 5.157], [4.366, 4.037, 7.455], [1.745, 9.436, 15.426], [4.326, 9.26, 6.21], [7.028, 4.199, 5.858], [9.312, 4.804, 9.02], [0.427, 6.984, 11.513], [3.38, 8.829, 8.575], [7.637, 2.713, 6.067], [6.24, 8.643, 12.672], [3.199, 1.778, 12.611], [1.472, 2.885, 6.127], [6.513, 5.985, 13.424], [5.576, 9.484, 10.386], [7.184, 7.439, 13.362], [0.607, 7.782, 6.26], [2.714, 3.04, 11.722], [0.201, 0.11, 6.381], [9.408, 7.237, 10.994], [3.918, 4.108, 11.441], [1.507, 3.663, 12.591], [9.423, 1.34, 13.011], [7.38, 8.004, 14.888], [1.792, 2.91, 7.719], [9.182, 0.542, 6.07], [3.725, 5.331, 10.378], [7.854, 2.235, 9.511], [9.522, 5.233, 7.48], [6.523, 2.111, 10.36], [2.162, 2.562, 10.268], [10.381, 8.952, 8.816], [7.81, 1.194, 6.566], [5.103, 0.162, 6.603], [3.623, 8.076, 7.149], [0.16, 4.067, 9.485], [9.167, 1.741, 10.355], [5.194, 0.178, 8.211], [0.514, 9.245, 5.546], [6.644, 5.122, 7.154], [0.252, 3.848, 5.654], [9.777, 5.136, 5.893], [1.747, 9.755, 10.804], [3.214, 1.918, 18.537], [8.309, 4.967, 5.171], [7.247, 4.007, 15.185], [5.32, 8.386, 20.977], [5.321, 5.667, 20.792], [1.823, 6.922, 22.374], [1.822, 5.668, 20.792], [0.045, 4.447, 19.261], [8.822, 5.688, 18.634], [5.318, 1.666, 22.366], [4.855, 0.479, 14.879], [3.568, 0.373, 22.73], [3.648, 9.827, 19.04], [7.069, 9.504, 21.263], [0.07, 4.259, 21.28], [1.817, 3.141, 20.984], [3.631, 8.447, 17.463], [7.066, 2.814, 22.8], [8.816, 1.666, 22.368], [8.819, 3.145, 20.987], [3.43, 5.679, 15.69], [3.467, 3.432, 17.176], [5.244, 2.053, 17.094], [7.069, 8.068, 22.796], [1.813, 0.418, 20.779], [8.824, 5.672, 20.798], [8.816, 0.419, 20.779], [1.822, 8.388, 20.976], [8.96, 3.996, 17.467], [0.067, 2.813, 22.801], [5.318, 0.415, 20.778], [3.711, 7.084, 18.919], [3.569, 4.256, 21.272], [1.729, 0.675, 18.666], [7.297, 1.407, 15.82], [5.384, 5.924, 18.74], [3.571, 8.07, 22.795], [1.791, 5.802, 18.689], [7.031, 3.338, 17.13], [8.161, 2.326, 14.329], [7.082, 7.03, 18.623], [3.616, 4.566, 19.075], [5.32, 6.92, 22.375], [5.267, 7.235, 16.814], [0.052, 1.797, 18.28], [1.878, 0.082, 14.316], [7.066, 0.372, 22.735], [3.573, 5.625, 22.747], [1.822, 7.44, 17.406], [-0.014, 6.884, 18.952], [5.345, 4.678, 17.024], [3.57, 9.505, 21.259], [6.97, 4.488, 19.076], [5.948, 0.707, 12.372], [7.07, 5.625, 22.753], [1.545, 4.194, 17.441], [8.82, 8.391, 20.985], [0.103, 9.735, 19.064], [8.787, 0.496, 18.68], [5.32, 3.14, 20.981], [0.078, 5.626, 22.756], [1.816, 1.666, 22.367], [7.286, 1.794, 18.541], [5.438, 0.632, 18.666], [7.21, 8.231, 16.855], [7.044, 9.876, 19.214], [0.071, 9.506, 21.261], [0.065, 0.372, 22.736], [8.822, 6.923, 22.381], [10.391, 8.282, 17.451], [7.069, 4.259, 21.278], [5.598, 9.897, 17.065], [3.567, 2.814, 22.796], [0.074, 8.069, 22.794], [2.781, 6.782, 14.872], [0.334, 8.728, 15.522], [3.064, 8.422, 15.288], [4.811, 5.887, 16.127], [3.963, 10.365, 13.31], [2.71, 2.563, 15.606], [6.926, 3.186, 12.884], [8.717, 9.614, 17.227], [9.877, 2.866, 15.11], [2.062, 10.054, 16.958], [6.771, 4.523, 13.748], [2.059, 6.666, 13.578], [0.02, 3.478, 17.974], [1.169, 2.338, 14.234], [0.465, 0.128, 11.295], [5.795, 0.853, 16.051], [6.344, 2.19, 11.847], [8.907, 6.999, 16.977]]}, "run_times": ["melt and quench of 2 cells with the learned potential PET-MAD, 64 runs (162 atoms): 1,854 to 4,591 s each on 4 vCPUs (AMD EPYC, Intel Xeon).", "r²SCAN relaxation, 128 runs (162 atoms): 320 to 6,192 s each on 16 vCPUs (AMD EPYC, Intel Xeon).", "HSE06 single point, 4 runs (162 atoms): 455 to 1,738 s each on 16 vCPUs (AMD EPYC, Intel Xeon)."]}